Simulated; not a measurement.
{"material": "amorphous SiO₂/largely crystalline HfO₂ with an oxide layer of 75% Ce and 25% V", "family": "dipole layers between amorphous silica and largely crystalline hafnia", "design": {"dopant": "V", "codopant": "Ce", "share": 75}, "added_cations_1e14_per_cm2": {"Ce": 5.44, "V": 1.81}, "method": "Learned potentials made this structure. NEP89 quenched the two films, and PET-MAD relaxed them, and then, with every mass set to 25 u, melted the middle of the stack at 5000 K, held it at 3200 K for 4.5 ps, cooled it to 1400 K in 9 ps and then to 100 K, and relaxed it. r²SCAN at 500 eV (PAW, Γ point, dipole correction) then relaxed it for up to 12 steps, towards 0.12 eV/Å. Atoms tagged 0 stayed where the potentials put them, and those tagged 2 moved as one body. The undoped stacks' and crystalline oxides' values were calculated beforehand in the DFT code, with the same PAW files. A threshold shift is the vacuum step of a blank, which is the same stack with a layer of HfO₂, less this stack's.", "check_against_measurements": "This method missed its check: for six elements, differences between mean shifts were 0.32 V off, where 0.25 was allowed and predicting no change gives 0.44. That supports a large change's direction, and not its size. The other quantities are unchecked. No measured shift was compared for Ce. No measured shift was compared for V.", "limits": "There is no silicon channel, gate metal or fixed charge, and the layer was put at the interface by hand. The potentials have no explicit long-range electrostatics. PET-MAD's energies favour large dipoles more than r²SCAN's do, so it probably exaggerates differences between layers. The slab's free faces can set its gap. The melt's height is fixed by an assumed volume for each oxide, which the added thickness mostly repeats.", "note": "This is one small glass. Its step scatters from glass to glass by 0.6 to 1.2 V, depending on the layer, so only the mean of many is a prediction. A state's shares are as the DFT code divides it among the atoms, and another division would give other shares.", "zero_of_the_shifts": "The blank only adds HfO₂ to HfO₂, which should shift nothing, yet its vacuum step lies 0.26 ± 0.05 V from that of the stack with no layer, for an unknown cause. So the zero of these shifts is unsure by about that much, and those from the blank were mostly more negative than the measured ones.", "threshold_shift_of_all_cells_V": {"mean": -0.461, "standard_error": 0.061, "cells": 122, "mean_from_the_stack_with_no_layer": -0.198}, "r2SCAN": {"vacuum_step_hafnia_less_silica_eV": -0.1, "slab_gap_eV": 0.721, "highest_filled_state_shares": {"O": 0.95, "Si": 0.0, "Hf": 0.05, "Ce": 0.0, "V": 0.0}, "lowest_empty_state_shares": {"O": 0.04, "Si": 0.0, "Hf": 0.0, "Ce": 0.96, "V": 0.0}, "threshold_shift_V": -1.595, "largest_force_left_eV_per_angstrom": 0.11, "dopants": {"Ce": {"effective_coordination_number": 5.15, "oxygen_bond_angstrom": 2.246, "share_of_its_oxygens_on_Si": 0.11, "share_of_its_oxygens_on_Hf": 0.86}, "V": {"effective_coordination_number": 4.06, "oxygen_bond_angstrom": 1.75, "share_of_its_oxygens_on_Si": 0.25, "share_of_its_oxygens_on_Hf": 0.5}}, "Si_O_Si_bridges": 46, "oxygens_on_one_Si": 5, "O_O_bonds": 0}, "structure_from_the_learned_potentials": {"cell_angstrom": [10.5, 10.5, 30.0], "elements": "O O O O O Si Si O O O O O O O Si O O Si O O O Si Si Si Si O O Si O O O Si O Si O O O O O O O Si O O O Si O Si O O Si Si O O Si O Si O O Si Si O O O Si O Si O O Si O Si O O O O Hf Hf O Hf Hf O O O O O O O O Hf O O Hf Hf O Hf O Hf Hf O O O Hf O Hf Hf O Hf O Hf O O O O Hf O Hf Hf O Hf O Hf O Hf O O O O O O O O O O O O O O O Hf Hf Hf O O O O O Ce O V O O Ce Ce O O O Ce O O Ce O V O O O O O Ce", "tags": "0001000011000001111000010111010011111001001001101011111011010011100111102112122122111112222121222111112112221121221212221112111222121122212121121111111111111111111111111", "positions_angstrom": [[8.595, 2.858, 5.459], [7.49, 2.323, 7.77], [4.572, 2.184, 8.054], [5.159, 6.44, 12.697], [8.938, 7.068, 8.711], [7.246, 3.088, 6.36], [4.482, 1.883, 6.465], [7.182, 4.684, 6.643], [8.566, 10.246, 16.959], [4.258, 0.138, 9.978], [0.291, 10.341, 8.124], [3.583, 8.041, 6.007], [9.866, 8.601, 6.418], [5.073, 6.066, 6.572], [10.054, 2.414, 6.062], [9.834, 4.696, 11.865], [1.292, 6.634, 12.063], [4.419, 1.719, 9.606], [3.13, 2.403, 10.313], [5.875, 2.416, 5.781], [7.478, 7.368, 6.609], [3.532, 6.531, 6.611], [8.811, 2.454, 8.692], [4.749, 7.896, 12.112], [6.568, 6.095, 7.146], [8.8, 3.771, 9.602], [2.114, 8.869, 10.536], [4.576, 2.689, 13.841], [2.935, 6.519, 8.132], [3.432, 4.964, 10.197], [10.207, 0.818, 5.724], [3.209, 9.513, 6.595], [4.32, 3.613, 12.379], [10.019, 9.902, 12.109], [10.421, 0.93, 12.297], [3.335, 8.148, 17.11], [9.004, 1.154, 9.591], [2.65, 5.409, 5.798], [6.499, 6.269, 8.767], [5.75, 2.261, 10.336], [4.184, 0.282, 6.22], [2.167, 3.931, 6.339], [0.93, 5.512, 9.828], [8.343, 9.506, 8.236], [10.048, 2.59, 7.672], [7.656, 6.854, 9.765], [5.692, 1.712, 13.047], [9.527, 10.202, 9.134], [7.756, 5.728, 10.92], [0.786, 3.398, 5.635], [3.225, 3.724, 11.257], [1.825, 8.156, 11.961], [9.929, 9.473, 10.518], [4.493, 8.099, 10.501], [0.787, 5.225, 11.427], [2.064, 4.099, 7.973], [3.516, 9.216, 9.76], [3.26, 8.224, 12.807], [1.741, 9.798, 6.0], [8.464, 4.281, 11.089], [8.673, 8.107, 7.442], [3.147, 9.31, 8.197], [7.471, 5.5, 14.2], [5.898, 8.922, 12.613], [7.254, 9.33, 11.798], [3.262, 2.797, 5.934], [2.335, 5.307, 9.044], [7.343, 8.246, 10.567], [7.136, 0.386, 11.377], [6.558, 1.879, 11.688], [8.607, 9.309, 12.712], [0.245, 10.005, 6.534], [4.079, 2.918, 24.474], [7.882, 2.53, 20.229], [4.432, 5.249, 18.015], [1.638, 2.917, 24.535], [9.353, 1.15, 20.327], [2.787, 4.667, 24.109], [9.287, 8.166, 22.52], [0.142, 0.396, 16.834], [0.199, 6.416, 23.01], [9.328, 9.922, 24.47], [2.95, 6.164, 19.865], [0.25, 6.467, 20.941], [8.798, 2.936, 16.729], [7.657, 10.472, 19.846], [10.022, 3.832, 14.72], [9.327, 2.921, 24.473], [6.886, 2.919, 24.527], [2.786, 1.166, 24.108], [6.567, 1.169, 22.709], [9.921, 0.892, 15.017], [8.033, 4.668, 24.101], [4.555, 4.74, 20.13], [1.638, 9.915, 24.533], [0.2, 2.918, 23.004], [9.29, 1.175, 22.517], [0.17, 3.945, 16.883], [6.063, 1.333, 19.925], [9.795, 4.297, 18.734], [9.982, 1.323, 18.502], [2.867, 3.387, 20.202], [2.786, 8.165, 24.11], [5.177, 9.986, 20.806], [2.716, 6.295, 17.72], [5.449, 6.419, 23.0], [6.563, 4.669, 22.71], [8.034, 8.168, 24.102], [0.301, 8.849, 16.274], [7.374, 9.191, 18.283], [4.039, 1.169, 22.523], [6.62, 5.053, 19.206], [6.887, 6.419, 24.526], [4.08, 9.921, 24.48], [0.58, 8.219, 20.107], [4.038, 8.173, 22.523], [4.343, 8.192, 20.356], [8.036, 1.169, 24.1], [1.315, 1.168, 22.719], [0.202, 9.916, 23.003], [7.773, 7.486, 17.17], [7.872, 3.656, 18.534], [5.011, 1.868, 15.414], [5.449, 2.918, 23.001], [7.211, 4.732, 16.687], [1.912, 6.417, 15.825], [0.344, 2.598, 20.855], [1.313, 4.669, 22.723], [1.64, 6.416, 24.541], [4.082, 6.419, 24.477], [5.368, 6.632, 15.556], [6.888, 9.919, 24.528], [9.398, 8.486, 18.948], [0.234, 10.122, 20.859], [9.284, 4.674, 22.518], [4.036, 4.672, 22.52], [9.328, 6.418, 24.482], [6.003, 10.235, 17.157], [1.315, 8.163, 22.721], [6.176, 6.226, 17.566], [5.448, 9.919, 23.004], [9.824, 7.409, 17.201], [4.194, 1.268, 18.993], [6.565, 8.17, 22.711], [1.9, 0.494, 18.174], [0.747, 9.016, 12.803], [2.993, 2.268, 14.042], [2.326, 8.356, 15.324], [9.719, 5.641, 16.334], [8.351, 4.15, 15.232], [1.782, 4.466, 17.902], [1.742, 3.998, 11.927], [1.092, 4.594, 20.106], [0.839, 1.983, 13.998], [5.744, 7.938, 18.797], [5.381, 2.974, 20.862], [7.653, 3.099, 11.841], [3.47, 1.186, 16.822], [6.563, 2.136, 18.073], [1.208, 2.265, 16.302], [2.469, 1.021, 20.275], [2.513, 8.977, 20.067], [5.77, 5.699, 14.223], [5.235, 6.454, 20.954], [7.573, 2.904, 14.539], [0.907, 7.039, 18.431], [5.085, 4.18, 14.544], [2.2, 10.492, 15.498], [7.156, 1.166, 16.103]]}, "structure_after_r2SCAN": {"cell_angstrom": [10.5, 10.5, 30.0], "elements": "O O O O O Si Si O O O O O O O Si O O Si O O O Si Si Si Si O O Si O O O Si O Si O O O O O O O Si O O O Si O Si O O Si Si O O Si O Si O O Si Si O O O Si O Si O O Si O Si O O O O Hf Hf O Hf Hf O O O O O O O O Hf O O Hf Hf O Hf O Hf Hf O O O Hf O Hf Hf O Hf O Hf O O O O Hf O Hf Hf O Hf O Hf O Hf O O O O O O O O O O O O O O O Hf Hf Hf O O O O O Ce O V O O Ce Ce O O O Ce O O Ce O V O O O O O Ce", "tags": "0001000011000001111000010111010011111001001001101011111011010011100111102112122122111112222121222111112112221121221212221112111222121122212121121111111111111111111111111", "positions_angstrom": [[8.595, 2.858, 5.459], [7.49, 2.323, 7.77], [4.572, 2.184, 8.054], [5.16, 6.503, 12.625], [8.938, 7.068, 8.711], [7.246, 3.088, 6.36], [4.482, 1.883, 6.465], [7.182, 4.684, 6.643], [8.584, 10.497, 16.93], [4.224, 0.184, 9.988], [0.291, 10.341, 8.124], [3.583, 8.041, 6.007], [9.866, 8.601, 6.418], [5.073, 6.066, 6.572], [10.054, 2.414, 6.062], [9.871, 4.672, 11.847], [1.26, 6.697, 12.049], [4.427, 1.754, 9.616], [3.157, 2.462, 10.34], [5.875, 2.416, 5.781], [7.478, 7.368, 6.609], [3.532, 6.531, 6.611], [8.811, 2.454, 8.692], [4.742, 7.963, 12.082], [6.568, 6.095, 7.146], [8.806, 3.784, 9.58], [2.106, 8.901, 10.519], [4.62, 2.828, 13.824], [2.935, 6.519, 8.132], [3.455, 5.009, 10.176], [10.207, 0.818, 5.724], [3.209, 9.513, 6.595], [4.422, 3.728, 12.334], [10.024, 9.961, 12.105], [10.422, 0.985, 12.284], [3.399, 8.369, 17.067], [9.001, 1.154, 9.584], [2.65, 5.409, 5.798], [6.499, 6.269, 8.767], [5.779, 2.276, 10.314], [4.184, 0.282, 6.22], [2.167, 3.931, 6.339], [0.936, 5.523, 9.825], [8.343, 9.506, 8.236], [10.048, 2.59, 7.672], [7.656, 6.863, 9.768], [5.706, 1.792, 13.039], [9.527, 10.202, 9.134], [7.798, 5.744, 10.916], [0.786, 3.398, 5.635], [3.28, 3.798, 11.263], [1.816, 8.207, 11.948], [9.934, 9.489, 10.521], [4.501, 8.151, 10.474], [0.803, 5.268, 11.428], [2.064, 4.099, 7.973], [3.508, 9.257, 9.755], [3.257, 8.286, 12.776], [1.741, 9.798, 6.0], [8.489, 4.291, 11.072], [8.673, 8.107, 7.442], [3.147, 9.31, 8.197], [7.487, 5.695, 14.106], [5.892, 8.982, 12.602], [7.264, 9.358, 11.794], [3.262, 2.797, 5.934], [2.335, 5.307, 9.044], [7.342, 8.256, 10.571], [7.142, 0.412, 11.376], [6.573, 1.912, 11.682], [8.62, 9.338, 12.703], [0.245, 10.005, 6.534], [4.076, 3.216, 24.41], [7.881, 2.814, 20.174], [4.45, 5.513, 17.949], [1.634, 3.215, 24.471], [9.367, 1.449, 20.277], [2.784, 4.964, 24.045], [9.284, 8.464, 22.456], [0.143, 0.654, 16.81], [0.195, 6.714, 22.946], [9.324, 10.22, 24.407], [2.986, 6.456, 19.804], [0.28, 6.761, 20.878], [8.798, 3.197, 16.707], [7.686, 10.765, 19.804], [10.021, 4.044, 14.688], [9.324, 3.219, 24.409], [6.882, 3.217, 24.464], [2.782, 1.464, 24.044], [6.563, 1.467, 22.646], [9.934, 1.13, 14.978], [8.03, 4.966, 24.038], [4.586, 5.03, 20.089], [1.634, 10.213, 24.469], [0.197, 3.216, 22.94], [9.286, 1.473, 22.453], [0.168, 4.196, 16.848], [6.067, 1.608, 19.86], [9.796, 4.602, 18.69], [9.975, 1.649, 18.436], [2.864, 3.626, 20.138], [2.783, 8.463, 24.046], [5.177, 10.275, 20.732], [2.734, 6.546, 17.664], [5.445, 6.717, 22.936], [6.559, 4.967, 22.647], [8.03, 8.466, 24.038], [0.326, 9.112, 16.24], [7.409, 9.429, 18.295], [4.036, 1.467, 22.459], [6.622, 5.358, 19.151], [6.883, 6.717, 24.462], [4.076, 10.219, 24.416], [0.606, 8.516, 20.066], [4.035, 8.47, 22.46], [4.348, 8.473, 20.301], [8.033, 1.467, 24.036], [1.312, 1.466, 22.655], [0.198, 10.214, 22.94], [7.807, 7.744, 17.146], [7.873, 3.956, 18.509], [5.028, 2.053, 15.383], [5.446, 3.216, 22.938], [7.245, 5.015, 16.632], [1.989, 6.652, 15.738], [0.361, 2.879, 20.787], [1.31, 4.967, 22.659], [1.636, 6.714, 24.477], [4.079, 6.717, 24.413], [5.397, 6.855, 15.469], [6.884, 10.217, 24.464], [9.432, 8.769, 18.902], [0.252, 10.431, 20.784], [9.281, 4.972, 22.454], [4.032, 4.97, 22.456], [9.324, 6.716, 24.418], [6.031, 10.535, 17.257], [1.311, 8.461, 22.658], [6.186, 6.51, 17.51], [5.445, 10.217, 22.941], [9.851, 7.67, 17.162], [4.176, 1.548, 18.939], [6.561, 8.468, 22.648], [1.882, 0.78, 18.151], [0.764, 9.087, 12.795], [3.023, 2.447, 13.981], [2.36, 8.607, 15.286], [9.78, 5.902, 16.275], [8.348, 4.381, 15.201], [1.786, 4.729, 17.846], [1.802, 4.084, 11.944], [1.083, 4.888, 20.064], [0.822, 2.218, 13.926], [5.776, 8.197, 18.756], [5.375, 3.249, 20.789], [7.684, 3.112, 11.824], [3.412, 1.527, 16.798], [6.523, 2.476, 18.034], [1.218, 2.507, 16.241], [2.49, 1.339, 20.276], [2.528, 9.295, 20.029], [5.786, 5.858, 14.18], [5.256, 6.743, 20.894], [7.548, 3.128, 14.533], [0.943, 7.326, 18.388], [5.086, 4.346, 14.521], [2.256, 10.738, 15.481], [7.162, 1.426, 16.139]]}, "run_times": ["melt and quench of 2 cells with the learned potential PET-MAD, 64 runs (169 atoms): 2,076 to 7,426 s each on 4 vCPUs (AMD EPYC, Intel Xeon).", "r²SCAN relaxation, 126 runs (169 atoms): 527 to 4,284 s each on 16 vCPUs (AMD EPYC, Intel Xeon).", "HSE06 single point, 4 runs (169 atoms): 1,064 to 1,341 s each on 16 vCPUs (AMD EPYC, Intel Xeon).", "r²SCAN relaxation, with no result as it passed its time limit: 21,604 s on 16 vCPUs (Intel Xeon)."]}